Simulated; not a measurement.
{"formula": "Ba2CrNbO6", "space_group": "P6_3/mmc", "property": "orbital make-up of the electronic states", "method": {"name": "r²SCAN+U (U = 1 eV on Cr), with Löwdin's projections of the states", "program": "our DFT code", "known_error": "In our tests on eleven compounds of Cr to Ni, VASP's U, which acts on other orbitals than our DFT code's, gave the d states 1 to 9 points more of the valence edge, in one made the lowest empty state another band's, and moved the d states' centre up by up to 0.4 eV and the anion's p down by up to 0.6 in the five where those were compared, while another choice of orbitals often changes a share by 10 to 60% of itself."}, "notes": ["Our DFT code projects the states on free atoms' orbitals, made orthogonal by Löwdin's method, and our own script averages over energy, so counts and shares are approximate.", "A shell's centre is the mean energy of the middle 80% of its filled states, over all its element's atoms, and its marks are the means around their 10% and 90% points. Its count includes its share of the bonds, so a formally empty shell has one too.", "What a shell has below the lowest energy that is counted, as in the 2s bands of N, O and F, is left out, so its count can be short.", "Energies are from the valence-band top, and states are counted down to −12 eV, or −17 for Ba 5p. A shell may have gaps between its marks, so its centre is a mean and needn't be a level. Weight in a distant band can pull a mark far out, and the centre too.", "The U lowers the filled states of the shell that it acts on and raises the empty ones, so these figures depend on its size.", "The shares of the highest filled and the lowest empty state are means over any states that are degenerate with them. Those within 0.3 eV can differ, since a flatter band nearby can outweigh that state.", "The rest of the states lies in shells that aren't named, such as most elements' outer s, or in no orbital, as between the atoms. Most metals' empty p shells aren't projected on, so their neighbours' counts and shares take in part of that weight.", "The empty d shell of Ba is projected on for the shares, and not for the counts.", "The d shell of Ba is wide enough to take in part of the neighbours' states, so its weight in the filled states can be too high.", "These states are calculated without spin–orbit coupling, which would split Ba 5p.", "The remaining notes are on the crystal's structure and ground state.", "In our tests on oxides, the gap in r²SCAN with a U missed measured ones by 0.5 eV on average, and was about as often too wide as too narrow.", "r²SCAN+U can choose the wrong magnetic order, or give one to a crystal that really has none."], "values": {"filled_shells": {"Ba 5p": {"electrons_per_atom": 5.9, "centre_eV": -11.24, "lower_mark_eV": -11.6, "upper_mark_eV": -9.7}, "Cr 3d": {"electrons_per_atom": 4.1, "centre_eV": -2.05, "lower_mark_eV": -4.5, "upper_mark_eV": -0.1}, "Nb 4d": {"electrons_per_atom": 2.6, "centre_eV": -4.54, "lower_mark_eV": -6.1, "upper_mark_eV": -2.9}, "O 2p": {"electrons_per_atom": 5.1, "centre_eV": -2.96, "lower_mark_eV": -5.1, "upper_mark_eV": -1.2}}, "shares_within_0.3_eV_of_the_valence_band_top_percent": {"Cr 3d": 59, "O 2p": 35, "Ba 5d": 2, "Nb 4d": 2, "the rest": 3}, "shares_within_0.3_eV_of_the_conduction_band_bottom_percent": {"Nb 4d": 69, "O 2p": 17, "Cr 3d": 7, "Ba 5d": 4, "the rest": 3}, "shares_of_the_highest_filled_state_percent": {"Cr 3d": 59, "O 2p": 37, "Ba 5d": 2, "the rest": 3}, "shares_of_the_lowest_empty_state_percent": {"Nb 4d": 71, "O 2p": 13, "Cr 3d": 8, "Ba 5d": 4, "the rest": 4}}, "structure": {"cell": {"a": 5.749, "c": 18.842}, "sites": [["Ba", "2a", 0, 0, 0], ["Ba", "2c", "1/3", "2/3", 0.25], ["Ba", "4f", "1/3", "2/3", 0.6409], ["Cr", "4e", 0, 0, 0.183], ["Nb", "4f", "1/3", "2/3", 0.0644], ["O", "6g", 0.5, 0, 0], ["O", "6h", 0.8496, 0.6992, 0.25], ["O", "12k", 0.1696, 0.3392, 0.1212]], "relaxed_in": "r²SCAN+U (U = 1 eV on Cr)", "starting_structure": "a calculated one from the Materials Project"}, "ground_state": {"method": "r²SCAN+U", "program": "our DFT code", "energy_above_hull_meV_per_atom": 0, "magnetic_order": "antiferromagnetic"}, "notes_on_the_results": {"notes": ["The highest energy at which Ba 5p holds most of the states is −10.80 eV, and the next band begins 4.85 eV above that."]}, "run_times": {"this_property": ["Our DFT code, r²SCAN+U single point with density of states, 2 runs (80 atoms, 45 k-points, 180-point k-mesh for the density of states, spin-polarised): 13 to 15 min each on 16 vCPUs (AMD EPYC).", "Of these, the runs added for the analysis of the shells (methods run: r²SCAN+U) used 3.9 vCPU-hours.", "Of these, the runs added for the analysis of the band edges (methods run: r²SCAN+U) used 3.4 vCPU-hours.", "A calculation may also rest on runs that weren't added for it."]}}